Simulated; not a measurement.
{"formula": "CsKAs2P", "space_group": "Fmmm", "property": "orbital make-up of the electronic states", "method": {"name": "r²SCAN+rVV10, with Löwdin's projections of the states", "program": "our DFT code", "known_error": "In our tests on 61 crystals, our DFT code and VASP agreed within 0.05 eV on a centre and 1 point on a share nine times in ten, but another choice of orbitals often changes a share by 10 to 60% of itself, and typically moves a centre by 0.1 eV, or by 0.3 for an early metal's d and 0.7 for a metal's p."}, "notes": ["Our DFT code projects the states on free atoms' orbitals, made orthogonal by Löwdin's method, and our own script averages over energy, so counts and shares are approximate.", "A shell's centre is the mean energy of the middle 80% of its filled states, over all its element's atoms, and its marks are the means around their 10% and 90% points. Its count includes its share of the bonds, so a formally empty shell has one too.", "Energies are from the valence-band top, and states are counted down to −17 eV. A shell may have gaps between its marks, so its centre is a mean and needn't be a level. Weight in a distant band can pull a mark far out, and the centre too.", "The shares of the highest filled and the lowest empty state are means over any states that are degenerate with them. Those within 0.3 eV can differ, since a flatter band nearby can outweigh that state.", "The rest of the states lies in shells that aren't named, such as most elements' outer s, or in no orbital, as between the atoms. Most metals' empty p shells aren't projected on, so their neighbours' counts and shares take in part of that weight.", "The empty d shell of Cs isn't projected on, so the other atoms' shares take in part of that weight.", "These states are calculated without spin–orbit coupling, which would split Cs 5p."], "caution": "The crystal's structure or ground state is in some doubt; see the notes after the results.", "structure": {"cell": {"a": 8.434, "b": 9.911, "c": 16.138}, "sites": [["Cs", "8f", 0.25, 0.25, 0.25], ["K", "8h", 0, 0.2462, 0], ["As", "16n", 0.237, 0, 0.4258], ["P", "8i", 0, 0, 0.3586]], "relaxed_in": "r²SCAN+rVV10", "starting_structure": "a calculated one from the Open Quantum Materials Database"}, "values": {"filled_shells": {"Cs 5p": {"electrons_per_atom": 6.0, "centre_eV": -9.71, "lower_mark_eV": -10.2, "upper_mark_eV": -9.4}, "K 3p": {"electrons_per_atom": 6.0, "centre_eV": -14.71, "lower_mark_eV": -14.8, "upper_mark_eV": -14.5}, "As 4s": {"electrons_per_atom": 1.7, "centre_eV": -10.91, "lower_mark_eV": -13.7, "upper_mark_eV": -5.5}, "As 4p": {"electrons_per_atom": 3.7, "centre_eV": -3.09, "lower_mark_eV": -8.2, "upper_mark_eV": -0.7}, "P 3p": {"electrons_per_atom": 3.8, "centre_eV": -3.19, "lower_mark_eV": -8.5, "upper_mark_eV": -0.9}}, "shares_within_0.3_eV_of_the_valence_band_top_percent": {"As 4p": 93, "P 3p": 1, "the rest": 6}, "shares_within_0.3_eV_of_the_conduction_band_bottom_percent": {"As 4p": 50, "P 3p": 20, "As 4s": 7, "the rest": 23}, "shares_of_the_highest_filled_state_percent": {"As 4p": 96, "the rest": 4}, "shares_of_the_lowest_empty_state_percent": {"As 4p": 46, "As 4s": 14, "P 3p": 8, "the rest": 31}}, "ground_state": {"method": "r²SCAN+rVV10", "program": "our DFT code", "energy_above_hull_meV_per_atom": 19, "magnetic_order": "none"}, "notes_on_the_results": {"notes": ["The highest energy at which Cs 5p holds most of the states is −9.26 eV, and the next band begins 2.10 eV above that. The highest energy at which K 3p holds most of the states is −14.56 eV, and the next band begins 0.75 eV above that.", "The remaining notes are on the crystal's structure and ground state.", "At its size, the gap in r²SCAN+rVV10 is typically 20 to 40% too narrow, by our tests, and can be under half the real one."]}, "run_times": {"this_property": ["Our DFT code, r²SCAN+rVV10 single point with density of states (10 atoms, 5×5×5 k-mesh, 10×10×10 k-mesh for the density of states): 49 s on 16 vCPUs (Intel Xeon)."]}}